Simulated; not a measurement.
{"formula": "NpPd3", "space_group": "Pm-3m", "property": "Mössbauer parameters", "of": {"nucleus": "237Np"}, "method": {"name": "r²SCAN", "program": "dft", "known_error": "In our tests its isomer shifts missed 6 measured ones by 6 mm/s on average, of a range of 92."}, "notes": ["The parameters are for atoms at rest. They are calculated with harder PAW data than usual. Velocities are for the γ ray of 59.54 keV.", "The isomer shift is against NpAl₂, from the density at the nucleus by a straight line that is fitted to the measured shifts of 6 sites. So few sites, of which only one is in a metal, make the known error itself unsure. The one of Np(VI) was missed by 16 mm/s when it was left out of the fit.", "The remaining notes are on the crystal's structure and ground state.", "A partly filled 5f shell has several states in r²SCAN, and a calculation can end in one that is up to 0.1 eV per atom above the lowest, with another gap and another ranking of the magnetic orders. In our tests, r²SCAN's volumes for metals with moments on uranium, plutonium or americium ran from 6% too small to 15% too large.", "The ground state's moments on neptunium are the spins alone, without the orbital moments that spin–orbit coupling brings. The real moments on neptunium, and their order, may be quite different, and in many such metals they vanish.", "DFT can miss strong correlation in the 5f bands of neptunium, so the real states at the Fermi level may be quite different.", "r²SCAN can give a metal moments that are too large, or that the real one lacks, and can choose the wrong order."], "caution": "The crystal's structure or ground state is in some doubt; see the notes after the results.", "structure": {"cell": {"a": 4.126}, "sites": [["Np", "1a", 0, 0, 0], ["Pd", "3c", 0, 0.5, 0.5]], "relaxed_in": "r²SCAN", "starting_structure": "a measured one from the Crystallography Open Database"}, "values": {"sites": {"Np": {"isomer_shift_mm_per_s": -24, "quadrupole_coupling_mm_per_s": 0}}}, "ground_state": {"method": "r²SCAN", "program": "dft", "energy_above_hull_meV_per_atom": 0, "magnetic_order": "antiferromagnetic"}, "notes_on_the_results": {"notes": ["No hyperfine field is given, since at Np it usually comes mostly from the 5f electrons' orbital moment, which needs spin–orbit coupling.", "The remaining notes are on the crystal's structure and ground state.", "Spin–orbit coupling takes the ground state's density of states at the Fermi level from 0.41 to 1.03 per eV per atom. So large a change may come from a sharp peak, and is then unreliable."]}, "run_times": {"this_property": ["r²SCAN single point with electric field gradients (8 atoms, 14×14×14 k-mesh, spin-polarised, 800 eV cutoff): 33 s on 16 vCPUs (AMD EPYC).", "r²SCAN single point with electric field gradients (8 atoms, 11×11×11 k-mesh, spin-polarised, 800 eV cutoff): 54 s on 4 vCPUs (AMD EPYC).", "Together these used 12 vCPU-minutes."]}}